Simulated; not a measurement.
{"formula": "La2NiGaO6", "space_group": "P2_1/c", "property": "magnetic ground state among collinear orders", "method": {"name": "r²SCAN+U (U = 2.4 eV on Ni)", "program": "dft", "known_error": "On oxides and halides with a U in our tests, it told rightly whether a magnet has a net moment or is an antiferromagnet in 158 of 184, missed measured ordered moments by 0.3 μB on average, and gave an order to 10 of 11 that really have none. Its competing phases and elements may have used any of our builds. Put on one zero, their energies agreed within 0.13 meV per atom in nine of ten, but about one magnetic run in fifty ended in another state."}, "notes": ["The moments are spins alone, and a site's is that within a sphere whose radius is about 0.4 of its atom's shortest bond.", "A label such as O1 counts that element's sites, in the structure's order.", "In our tests on oxides, the gap in r²SCAN with a U missed measured ones by 0.5 eV on average, and was about as often too wide as too narrow."], "caution": "Some of these results are doubtful; see the notes after them.", "structure": {"cell": {"a": 5.463, "b": 5.41, "c": 9.51, "beta": 123.74}, "sites": [["La", "4e", 0.2416, 0.0173, 0.7476], ["Ni", "2a", 0, 0, 0], ["Ga", "2d", 0.5, 0, 0.5], ["O", "4e", 0.1869, 0.2346, 0.4629], ["O", "4e", 0.225, 0.7259, 0.4619], ["O", "4e", 0.3274, 0.0046, 0.2606]], "relaxed_in": "r²SCAN+U (U = 2.4 eV on Ni)", "starting_structure": "a calculated one from the Alexandria database"}, "values": {"magnetic_order": "ferromagnetic", "kind_of_order_is_decided_in_this_method": true, "net_moment_μB_per_formula_unit": 1.0, "magnetisation_T": 0.1, "site_moments_μB": {"Ni": 1.06, "O1": -0.04, "O2": -0.05, "O3": 0.03}, "list_of_orders": [{"order": "parallel spins", "energy_meV_per_magnetic_atom": 0}, {"order": "spins opposed in none of the Ni–Ni pairs at 5.41 Å, 1/6 at 5.47 Å and half at 5.56 Å", "energy_meV_per_magnetic_atom": 5.3}, {"order": "spins opposed in none of the Ni–Ni pairs at 5.41 Å, 1/3 at 5.47 Å and half at 5.56 Å", "energy_meV_per_magnetic_atom": 9.2}, {"order": "spins opposed in none of the Ni–Ni pairs at 5.41 Å, 2/3 at 5.47 Å and half at 5.56 Å", "energy_meV_per_magnetic_atom": 10.7}, {"order": "spins opposed in all of the Ni–Ni pairs at 5.41 Å, 1/3 at 5.47 Å and half at 5.56 Å", "energy_meV_per_magnetic_atom": 12.0}]}, "ground_state": {"method": "r²SCAN+U", "program": "dft", "energy_above_hull_meV_per_atom": 27}, "notes_on_the_results": {"notes": ["By their coarse meshes of k-points, the list's energies can be several meV off.", "This is the lowest state found from ten collinear starts. The list's distances and energies, per Ni, are from rougher runs with fewer k-points, on the structure relaxed from parallel spins. With the two compared states relaxed and with the full k-points, the best other state of short period (spins opposed in none of the pairs at 5.41 Å, 1/3 at 5.47 Å and all at 5.56 Å) lies 10.4 meV per Ni higher. An order that turns over less often, as with two layers up and two down, or unevenly, as with one spin in four, lies closer to parallel spins, at +5.3 meV per Ni with the full k-points, but isn't counted as the best other state. At least one more order whose period is longer than the shortest in its direction lies closer too, and isn't counted either. The gap depends on the magnetic order: on the k-points of the final runs in r²SCAN+U, an order with opposed spins at +10.4 meV per Ni has a gap about 0.4 eV wider than the given order's. The list leaves out further states, from +10.9 up.", "The electrons with a U may settle in several states, and this is the lowest that a search found in this cell. A run that starts from free atoms' orbitals, with high parallel spins, ends instead in another insulating state with moments of 2.0 μB. That lies 61 meV per atom above the lowest state that a search of the orbitals finds, with both on a starting guess that a learned potential had relaxed and DFT hadn't."]}}